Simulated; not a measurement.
{"formula": "Y3MnGaS7", "space_group": "P6_3", "property": "band gap", "method": {"name": "HSE06, without phonons or spin–orbit coupling", "program": "dft", "known_error": "In our tests on eight chalcogenides of divalent manganese, HSE06 missed the measured gap by 0.3 eV on average, and was about 1 eV too narrow in the one oxide."}, "notes": ["HSE06's band edges were sought on its k-mesh, at points where the ground state's bands lie at or near their edges, and where its own levels pointed to a narrower gap. So a place that symmetry doesn't fix is usually taken from those bands, and is only rough.", "Excitations within a partly filled d shell can absorb light far below this gap.", "Coordinates of k are in the reciprocal axes of the conventional cell.", "The remaining notes are on the crystal's structure and ground state.", "r²SCAN can choose the wrong magnetic order, or give one to a crystal that really has none."], "values": {"band_gap_eV": 2.81, "gap_type": "indirect", "valence_top_at": "near k = (0, 0, 0.48)", "conduction_bottom_at": "near k = (0.31, 0.34, 0.42)", "least_direct_gap_eV": 2.94, "least_direct_gap_at": "near k = (0.3, 0.12, 0.42)"}, "structure": {"cell": {"a": 9.693, "c": 6.147}, "sites": [["Y", "6c", 0.1516, 0.3794, 0], ["Mn", "2a", 0, 0, 0.3211], ["Ga", "2b", "1/3", "2/3", 0.4251], ["S", "2b", "1/3", "2/3", 0.7907], ["S", "6c", 0.0912, 0.5724, 0.2658], ["S", "6c", 0.1044, 0.2425, 0.587]], "relaxed_in": "r²SCAN", "starting_structure": "a guess, made by putting other elements into another crystal's structure, and relaxing or resizing it with learned potentials"}, "ground_state": {"method": "r²SCAN", "program": "dft", "energy_above_hull_meV_per_atom": 12, "band_gap_eV": 1.81, "magnetic_order": "antiferromagnetic"}, "run_times": {"this_property": ["HSE06 single point with band energies (24 atoms, 36 k-points, bands at 5 k-points, spin-polarised): 3.0 min on 16 vCPUs (AMD EPYC)."]}}